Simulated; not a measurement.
{"formula": "DyNi4Cd", "space_group": "F-43m", "property": "Bader charges", "method": {"name": "r²SCAN, with Bader's analysis of the density", "program": "our DFT code", "known_error": "In our tests on ten compounds of lanthanides with 4f in the core, our DFT code's charge on the lanthanide was 0.03 to 0.08 e higher than VASP's, and no other element's differed by more."}, "notes": ["A Bader charge is not an oxidation state: in a salt it's usually smaller, and in an alloy it also counts how the atoms share the space.", "Our own script averages the atoms' charges, and gives any maximum of the density on a bond between two like atoms of a non-metal or metalloid to those atoms.", "Electrons between the atoms, as in an electride, count as an atom's unless the density has a maximum there.", "The remaining notes are on the crystal's structure and ground state.", "Dy is calculated as trivalent, with its 4f electrons held in the core, so their moment and levels are left out. Its PAW file is pslibrary's, regenerated with an added f projector that was set by agreement with VASP."], "caution": "The crystal's structure or ground state is in some doubt; see the notes after the results.", "structure": {"cell": {"a": 6.953}, "sites": [["Dy", "4a", 0, 0, 0], ["Ni", "16e", 0.6239, 0.6239, 0.6239], ["Cd", "4c", 0.25, 0.25, 0.25]], "relaxed_in": "r²SCAN", "starting_structure": "a calculated one from the Materials Project"}, "values": {"mean_charges_e": {"Dy": 1.49, "Ni": -0.4, "Cd": 0.09}, "mean_basin_volumes_Å3": {"Dy": 14.5, "Ni": 13.2, "Cd": 16.8}}, "ground_state": {"method": "r²SCAN", "program": "our DFT code", "energy_above_hull_meV_per_atom": 0, "magnetic_order_without_4f_moments": "ferromagnetic", "kind_of_order_is_decided_in_this_method": false}, "notes_on_the_results": {"notes": ["The remaining notes are on the crystal's structure and ground state.", "The magnetic order is undecided, since the lowest states are too close to rank with confidence. DFT often gives a metal weak moments, outside its 4f shells, that the real one lacks, so this one's may not be real."]}, "run_times": {"this_property": ["Our DFT code, r²SCAN single point with Bader charges (6 atoms, 1,024 k-points, spin-polarised): 54 s on 4 vCPUs (AMD EPYC)."]}}